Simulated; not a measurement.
{"formula": "Ti6ZnBi2", "space_group": "P-62m", "property": "a calculation that gave no result", "of": {"calculation": "magnetocrystalline anisotropy", "settings": {"functional": "r2SCAN", "self-consistent": false}}, "method": {"name": "magnetocrystalline anisotropy, for the crystal as relaxed in r²SCAN", "program": "dft"}, "caution": "The crystal's structure or ground state is in some doubt; see the notes after the results.", "structure": {"cell": {"a": 7.249, "c": 3.726}, "sites": [["Ti", "3f", 0.3849, 0, 0], ["Ti", "3g", 0.7672, 0, 0.5], ["Zn", "1a", 0, 0, 0], ["Bi", "2d", "1/3", "2/3", 0.5]], "relaxed_in": "r²SCAN", "starting_structure": "a calculated one from the Open Quantum Materials Database"}, "ground_state": {"method": "r²SCAN", "program": "dft", "energy_above_hull_meV_per_atom": 36, "magnetic_order": "antiferromagnetic", "kind_of_order_is_decided_in_this_method": false}, "notes_on_the_results": {"notes": ["The anisotropy is not settled, since the spins' response to spin–orbit coupling could not be solved.", "The remaining notes are on the crystal's structure and ground state.", "The magnetic order is undecided, since the lowest states are too close to rank with confidence. DFT often gives a metal weak moments that the real one lacks, so this one's may not be real."]}, "run_times": {"this_calculation": ["r²SCAN single point with force-theorem magnetic anisotropy, stopped by an error (18 atoms, 150 k-points, spin-polarised): 3.7 min on 16 vCPUs (AMD EPYC)."]}}